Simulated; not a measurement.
{"formula": "NiS2O6", "space_group": "R3", "property": "magnetic ground state among collinear orders", "method": {"name": "r²SCAN+U+rVV10 (U = 2.4 eV on Ni)", "program": "dft", "known_error": "On oxides and halides with a U in our tests, it told rightly whether a magnet has a net moment or is an antiferromagnet in 158 of 184, missed measured ordered moments by 0.3 μB on average, and gave an order to 10 of 11 that really have none. Its competing phases and elements may have used one too. Put on one zero, their energies agreed within 0.13 meV per atom in nine of ten, but about one magnetic run in fifty ended in another state."}, "notes": ["The moments are spins alone, and a site's is that within a sphere whose radius is about 0.4 of its atom's shortest bond.", "In our tests on oxides of divalent Mn or Ni, the gap in r²SCAN with a U was mostly too narrow, by up to 1.8 eV.", "The nearest spins form triangles, whose three spins can't all be opposed. So a non-collinear order, which this search leaves out, may be lower."], "caution": "Some of these results are doubtful; see the notes after them.", "values": {"magnetic_order": "antiferromagnetic", "kind_of_order_is_decided_in_this_method": true, "net_moment_μB_per_formula_unit": 0.0, "site_moments_μB": {"Ni": [1.75, -1.75]}, "list_of_orders": [{"order": "the ground state's order (spins opposed in 2/3 of the Ni–Ni pairs at 4.89 Å and 1/3 at 6.13 Å)", "energy_meV_per_magnetic_atom": -2.5}, {"order": "spins opposed in 2/3 of the Ni–Ni pairs at 4.89 Å and 2/3 at 6.13 Å", "energy_meV_per_magnetic_atom": -2.5}, {"order": "parallel spins", "energy_meV_per_magnetic_atom": 0}, {"order": "spins opposed in none of the Ni–Ni pairs at 4.89 Å and all at 6.13 Å", "energy_meV_per_magnetic_atom": 0.0}]}, "structure": {"cell": {"a": 4.888, "c": 16.311}, "sites": [["Ni", "3a", 0, 0, 0], ["S", "3a", 0, 0, 0.27], ["S", "3a", 0, 0, 0.3977], ["O", "9b", 0.0621, 0.705, 0.9171], ["O", "9b", 0.0633, 0.3564, 0.0839]], "relaxed_in": "r²SCAN+U+rVV10 (U = 2.4 eV on Ni)", "starting_structure": "a calculated one from the Alexandria database"}, "ground_state": {"method": "r²SCAN+U+rVV10", "program": "dft", "energy_above_hull_meV_per_atom": 133}, "notes_on_the_results": {"notes": ["By their coarse meshes of k-points, the list's energies can be several meV off.", "Spins are opposed in 2/3 of the Ni–Ni pairs at 4.89 Å and in 1/3 at 6.13 Å. The spins form alternating (101) layers, 4.1 Å apart.", "This is the lowest state found from nine collinear starts. The list's distances and energies, per Ni, are from rougher runs with fewer k-points, on the structure relaxed from parallel spins. With the full k-points, and relaxed only where that promised a gain, this state lies 2.5 meV per Ni below parallel spins. Relaxing this order promised next to no gain, so its structure is the one to which the parallel start relaxed. The list leaves out the state without moments, which lies at +2712."]}}